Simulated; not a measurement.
{"material": "amorphous SiO₂/largely crystalline HfO₂ with an oxide layer of 50% Ce and 50% Cs, at 3.6×10¹⁴ cations/cm²", "family": "thinner and thicker dipole layers between amorphous silica and largely crystalline hafnia", "design": {"dopant": "Ce", "codopant": "Cs", "share": 50, "cations": 4}, "added_cations_1e14_per_cm2": {"Ce": 1.81, "Cs": 1.81}, "method": "Learned potentials made this structure. NEP89 quenched the two films, and PET-MAD relaxed them, and then, with every mass set to 25 u, melted the middle of the stack at 5000 K, held it at 3200 K for 4.5 ps, cooled it to 1400 K in 9 ps and then to 100 K, and relaxed it. r²SCAN at 500 eV (PAW, Γ point, dipole correction) then relaxed it for up to 12 steps, towards 0.12 eV/Å. Atoms tagged 0 stayed where the potentials put them, and those tagged 2 moved as one body. The undoped stacks' and crystalline oxides' values were calculated beforehand in the DFT code, with the same PAW files. A threshold shift is the vacuum step of a blank, which is the same stack with a layer of HfO₂, less this stack's. The blank's layer has as many cations as this one. What HSE06 adds to the blank is taken from a blank with eight. No cell was tested for whether bonds still join the silica to the hafnia.", "check_against_measurements": "At this dose the method failed its check. With La, Al and Y, mean shifts from the blank were 0.165 V off, where predicting no shift gives 0.166, though the three came out in the measured order. From the stack with no layer, which wasn't the check's zero, they were 0.05 V off. The measured values were interpolated or scaled from other doses, and the other elements and quantities are unchecked at this one. No measured shift was compared for Ce. No measured shift was compared for Cs.", "limits": "There is no silicon channel, gate metal or fixed charge, and the layer was put at the interface by hand. The potentials have no explicit long-range electrostatics. PET-MAD's energies favour large dipoles more than r²SCAN's do, so it probably exaggerates differences between layers. The slab's free faces can set its gap. The melt's height is fixed by an assumed volume for each oxide, which the added thickness mostly repeats.", "note": "This is one small glass. Its step scatters from glass to glass by 0.6 to 1.2 V, depending on the layer, so only the mean of many is a prediction. A state's shares are as the DFT code divides it among the atoms, and another division would give other shares.", "zero_of_the_shifts": "The blank only adds HfO₂ to HfO₂, which should shift nothing, yet its vacuum step lies 0.21 ± 0.05 V from that of the stack with no layer, for an unknown cause. So the zero of these shifts is unsure by about that much, and those from the blank were mostly more negative than the measured ones.", "threshold_shift_of_all_cells_V": {"mean": -0.886, "standard_error": 0.075, "cells": 119, "mean_from_the_stack_with_no_layer": -0.658}, "r2SCAN": {"vacuum_step_hafnia_less_silica_eV": -0.773, "slab_gap_eV": 1.462, "highest_filled_state_shares": {"Si": 0.0, "O": 0.96, "Hf": 0.04, "Ce": 0.0, "Cs": 0.0}, "lowest_empty_state_shares": {"Si": 0.0, "O": 0.03, "Hf": 0.0, "Ce": 0.96, "Cs": 0.0}, "threshold_shift_V": -0.785, "largest_force_left_eV_per_angstrom": 0.491, "dopants": {"Ce": {"effective_coordination_number": 4.52, "oxygen_bond_angstrom": 2.185, "share_of_its_oxygens_on_Si": 0.44, "share_of_its_oxygens_on_Hf": 0.56}, "Cs": {"effective_coordination_number": 7.45, "oxygen_bond_angstrom": 3.073, "share_of_its_oxygens_on_Si": 0.62, "share_of_its_oxygens_on_Hf": 0.69}}, "Si_O_Si_bridges": 42, "oxygens_on_one_Si": 12, "O_O_bonds": 0}, "structure_from_the_learned_potentials": {"cell_angstrom": [10.5, 10.5, 28.0], "elements": "Si O Si O Si O Si Si O O O Si O Si O O O Si O O O O Si O Si O O O O Si O O O O O O Si Si Si Si Si O O O O O Si O O O O O O O O O Si O O O Si Si O O O Si O Si O O Si Si O O Hf Hf O O Hf O Hf O O O O Hf Hf O Hf O Hf O O Hf O O O O O Hf O Hf O O O O Hf O O O O Hf O O Hf O O Hf Hf O O Hf O Hf Hf O Hf O O O Hf O O O Hf O O O O O O Hf Hf O O O O O O Ce Cs Ce Cs", "tags": "010100001111110111111101100110010010111010000111100000100001010011010010121221122121122112221112211121211111221211112211122212121221221222121222111111111", "positions_angstrom": [[3.743, 9.258, 7.136], [4.289, 1.379, 10.78], [0.996, 9.025, 6.295], [2.871, 3.56, 10.32], [5.669, 6.847, 7.303], [3.729, 0.395, 7.35], [1.188, 6.043, 5.976], [9.689, 3.949, 5.744], [7.743, 9.498, 12.424], [2.458, 8.708, 12.03], [8.058, 3.791, 12.051], [8.736, 1.234, 9.181], [1.17, 7.628, 10.21], [1.542, 4.356, 10.852], [6.398, 7.084, 8.728], [6.281, 0.505, 13.96], [0.952, 1.71, 15.631], [6.638, 4.48, 11.571], [0.476, 4.676, 9.683], [8.736, 10.415, 10.082], [5.793, 4.954, 12.904], [0.439, 3.645, 11.849], [3.985, 4.706, 6.097], [9.546, 1.796, 12.81], [7.513, 9.94, 13.985], [5.349, 4.508, 5.171], [6.988, 3.467, 7.005], [9.122, 2.452, 10.175], [1.654, 0.69, 12.574], [10.188, 5.199, 8.41], [9.614, 4.097, 7.372], [10.308, 9.46, 11.926], [8.946, 6.193, 8.694], [3.477, 3.138, 6.335], [2.125, 5.725, 11.575], [4.702, 2.614, 8.417], [4.934, 4.107, 14.062], [0.835, 7.981, 14.777], [4.346, 2.802, 10.021], [4.295, 1.884, 7.033], [9.434, 2.93, 11.703], [2.595, 9.152, 5.987], [4.532, 5.652, 7.347], [8.241, 4.316, 5.039], [0.747, 9.041, 7.906], [5.622, 3.64, 10.632], [1.622, 7.258, 11.791], [8.431, 7.942, 10.477], [0.869, 7.23, 13.24], [8.18, 1.117, 6.001], [0.695, 7.567, 5.628], [9.844, 1.242, 8.01], [0.072, 10.287, 5.807], [0.232, 5.026, 5.158], [1.616, 10.174, 10.051], [2.716, 5.594, 5.572], [6.854, 4.629, 5.853], [5.634, 1.477, 6.22], [7.288, 1.22, 8.411], [6.065, 3.648, 15.13], [9.772, 1.103, 6.359], [8.802, 9.314, 11.23], [5.046, 8.304, 6.8], [3.22, 8.6, 8.53], [7.158, 5.767, 10.763], [7.728, 6.751, 9.625], [6.85, 6.189, 6.363], [1.716, 8.799, 9.165], [0.929, 5.877, 7.587], [10.278, 2.436, 5.56], [1.368, 9.939, 11.626], [7.044, 1.832, 6.915], [1.634, 9.351, 17.636], [3.049, 2.994, 20.948], [2.548, 0.38, 16.491], [1.8, 6.486, 22.535], [5.903, 4.74, 22.959], [0.746, 4.494, 16.076], [0.101, 10.272, 18.754], [0.654, 4.736, 22.961], [1.801, 2.988, 22.535], [2.486, 3.786, 17.786], [8.298, 2.987, 20.949], [4.577, 1.02, 19.344], [7.169, 8.666, 14.932], [9.712, 8.236, 21.431], [7.05, 2.988, 22.535], [9.822, 7.877, 15.238], [0.497, 2.937, 17.312], [0.656, 8.236, 22.955], [4.463, 8.24, 21.43], [5.577, 9.99, 21.145], [4.604, 4.74, 19.336], [2.51, 5.289, 16.38], [1.22, 9.588, 14.781], [0.656, 1.238, 22.958], [8.297, 6.491, 20.948], [9.596, 1.431, 19.32], [8.985, 2.935, 17.087], [2.984, 7.911, 17.914], [3.096, 4.742, 22.907], [8.06, 3.297, 18.797], [0.326, 6.484, 21.145], [1.609, 6.435, 18.088], [1.483, 1.287, 18.077], [9.856, 4.503, 19.198], [5.536, 9.823, 18.57], [4.448, 8.131, 19.326], [0.328, 2.988, 21.144], [3.047, 9.987, 20.947], [3.997, 1.835, 16.856], [9.713, 4.736, 21.432], [7.23, 5.103, 18.647], [9.425, 9.983, 17.285], [0.131, 0.73, 14.124], [10.093, 8.321, 19.375], [8.347, 1.242, 22.906], [1.799, 9.986, 22.532], [10.224, 6.439, 18.709], [6.729, 8.112, 18.089], [3.61, 0.344, 14.726], [9.713, 1.239, 21.431], [5.905, 1.238, 22.96], [7.049, 6.489, 22.534], [4.121, 2.881, 18.656], [3.098, 8.238, 22.905], [8.349, 8.526, 16.604], [3.097, 1.24, 22.9], [4.286, 2.827, 13.326], [8.344, 4.739, 22.903], [4.463, 4.74, 21.432], [4.264, 6.452, 17.249], [8.348, 8.239, 22.907], [8.297, 9.99, 20.949], [5.764, 6.35, 18.749], [5.577, 2.989, 21.146], [3.048, 6.489, 20.948], [5.906, 8.241, 22.958], [6.743, 0.092, 17.213], [0.324, 9.987, 21.145], [6.18, 2.754, 18.083], [4.465, 1.238, 21.429], [7.051, 9.989, 22.536], [5.576, 6.49, 21.144], [8.834, 0.083, 14.669], [2.045, 7.251, 15.647], [8.989, 6.765, 17.311], [4.112, 9.54, 17.172], [3.762, 4.93, 14.819], [4.15, 0.804, 12.85], [8.755, 5.098, 14.769], [6.126, 1.722, 16.067], [4.641, 7.682, 14.159]]}, "structure_after_r2SCAN": {"cell_angstrom": [10.5, 10.5, 28.0], "elements": "Si O Si O Si O Si Si O O O Si O Si O O O Si O O O O Si O Si O O O O Si O O O O O O Si Si Si Si Si O O O O O Si O O O O O O O O O Si O O O Si Si O O O Si O Si O O Si Si O O Hf Hf O O Hf O Hf O O O O Hf Hf O Hf O Hf O O Hf O O O O O Hf O Hf O O O O Hf O O O O Hf O O Hf O O Hf Hf O O Hf O Hf Hf O Hf O O O Hf O O O Hf O O O O O O Hf Hf O O O O O O Ce Cs Ce Cs", "tags": "010100001111110111111101100110010010111010000111100000100001010011010010121221122121122112221112211121211111221211112211122212121221221222121222111111111", "positions_angstrom": [[3.743, 9.258, 7.136], [4.266, 1.142, 10.681], [0.996, 9.025, 6.295], [2.842, 3.335, 10.275], [5.669, 6.847, 7.303], [3.729, 0.395, 7.35], [1.188, 6.043, 5.976], [9.689, 3.949, 5.744], [7.675, 9.606, 12.268], [2.333, 8.455, 11.977], [8.096, 3.608, 11.981], [8.733, 1.05, 9.164], [1.134, 7.476, 10.026], [1.545, 4.183, 10.781], [6.398, 7.084, 8.728], [6.24, 0.402, 13.976], [1.101, 1.217, 15.746], [6.658, 4.256, 11.527], [0.442, 4.563, 9.652], [8.681, 10.08, 9.808], [5.841, 4.719, 12.883], [0.469, 3.483, 11.807], [3.985, 4.706, 6.097], [9.598, 1.763, 13.067], [7.425, 9.782, 13.866], [5.349, 4.508, 5.171], [6.988, 3.467, 7.005], [9.198, 2.054, 10.338], [1.607, 0.529, 12.578], [10.188, 5.199, 8.41], [9.614, 4.097, 7.372], [10.219, 9.35, 11.818], [8.946, 6.193, 8.694], [3.477, 3.138, 6.335], [2.215, 5.565, 11.391], [4.702, 2.614, 8.417], [4.988, 3.804, 14.006], [0.591, 7.542, 14.376], [4.328, 2.611, 10.021], [4.295, 1.884, 7.033], [9.487, 2.721, 11.79], [2.595, 9.152, 5.987], [4.532, 5.652, 7.347], [8.241, 4.316, 5.039], [0.747, 9.041, 7.906], [5.617, 3.374, 10.672], [1.535, 7.035, 11.569], [8.298, 7.726, 10.632], [0.535, 6.874, 12.824], [8.18, 1.117, 6.001], [0.695, 7.567, 5.628], [9.844, 1.242, 8.01], [0.072, 10.287, 5.807], [0.232, 5.026, 5.158], [1.614, 10.056, 10.101], [2.716, 5.594, 5.572], [6.854, 4.629, 5.853], [5.634, 1.477, 6.22], [7.288, 1.22, 8.411], [6.153, 3.352, 15.042], [9.772, 1.103, 6.359], [8.738, 9.179, 11.134], [5.046, 8.304, 6.8], [3.22, 8.6, 8.53], [7.088, 5.51, 10.621], [7.68, 6.622, 9.628], [6.85, 6.189, 6.363], [1.71, 8.746, 9.146], [0.929, 5.877, 7.587], [10.278, 2.436, 5.56], [1.301, 9.763, 11.66], [7.044, 1.832, 6.915], [1.902, 8.985, 17.315], [3.414, 2.551, 20.677], [2.955, 0.118, 16.397], [2.165, 6.043, 22.263], [6.268, 4.297, 22.687], [0.663, 4.061, 16.176], [0.443, 9.775, 18.486], [1.018, 4.294, 22.69], [2.165, 2.545, 22.263], [2.6, 3.388, 17.597], [8.663, 2.544, 20.678], [4.881, 0.611, 19.086], [7.043, 8.44, 14.669], [10.077, 7.793, 21.159], [7.415, 2.545, 22.264], [9.555, 7.529, 14.802], [0.703, 2.434, 17.492], [1.02, 7.794, 22.684], [4.827, 7.797, 21.159], [5.942, 9.547, 20.874], [4.878, 4.292, 19.035], [2.389, 4.944, 16.183], [0.965, 9.118, 14.337], [1.02, 0.795, 22.686], [8.662, 6.048, 20.677], [10.114, 1.097, 18.969], [8.934, 2.412, 16.9], [3.222, 7.543, 17.816], [3.461, 4.298, 22.636], [8.217, 2.998, 18.628], [0.691, 6.042, 20.874], [1.778, 6.12, 17.842], [2.025, 0.93, 18.107], [10.132, 4.031, 18.932], [5.811, 9.437, 18.31], [4.752, 7.707, 19.103], [0.693, 2.545, 20.873], [3.411, 9.544, 20.676], [4.386, 1.5, 16.57], [10.078, 4.293, 21.16], [7.508, 4.807, 18.334], [9.709, 9.52, 17.073], [0.148, 0.424, 14.2], [10.436, 7.872, 19.124], [8.712, 0.799, 22.635], [2.164, 9.544, 22.261], [10.339, 6.016, 18.365], [6.898, 7.694, 17.786], [3.426, -0.228, 14.476], [10.078, 0.796, 21.16], [6.269, 0.795, 22.689], [7.413, 6.046, 22.262], [4.258, 2.445, 18.388], [3.462, 7.795, 22.634], [8.391, 8.298, 16.292], [3.462, 0.797, 22.629], [4.33, 2.578, 13.189], [8.709, 4.296, 22.632], [4.827, 4.296, 21.16], [4.367, 6.137, 16.995], [8.713, 7.796, 22.636], [8.662, 9.547, 20.678], [5.932, 5.948, 18.427], [5.941, 2.546, 20.875], [3.412, 6.046, 20.677], [6.27, 7.798, 22.686], [7.065, -0.325, 17.011], [0.689, 9.544, 20.874], [6.44, 2.358, 17.962], [4.83, 0.795, 21.158], [7.416, 9.546, 22.264], [5.941, 6.047, 20.872], [8.716, -0.127, 14.691], [1.728, 6.683, 15.182], [9.151, 6.559, 17.039], [4.368, 9.13, 16.982], [3.771, 4.571, 14.732], [4.154, 0.571, 12.768], [8.829, 4.773, 14.666], [6.919, 1.566, 15.968], [4.534, 7.344, 13.928]]}, "run_times": ["melt and quench of 2 cells with the learned potential PET-MAD, 64 runs (153 atoms): 3,071 to 5,132 s each on 4 vCPUs (AMD EPYC, Intel Xeon).", "r²SCAN relaxation, 125 runs (153 atoms): 310 to 4,930 s each on 16 vCPUs (AMD EPYC, Intel Xeon).", "HSE06 single point, 4 runs (153 atoms): 398 to 984 s each on 16 vCPUs (AMD EPYC, Intel Xeon).", "r²SCAN relaxation, with no result as it passed its time limit: 21,604 s on 16 vCPUs (AMD EPYC)."]}